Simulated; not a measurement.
{"formula": "La3Mg4Pt4", "space_group": "Immm", "property": "optical response and colour of a metal", "method": {"name": "r²SCAN", "program": "dft", "known_error": "In our tests on 21 metals, its reflectance near 633 nm missed the measured one by 4 percentage points in the median, but by 19 to 28 in copper, TiN and AuAl₂, and in an earlier test by 38 in VN."}, "notes": ["The spectrum is that of independent particles, without local fields or spin–orbit coupling. The free electrons' damping isn't calculated, but taken as 0.1 eV. The transitions between bands are smeared by 0.1 eV, and their lifetimes, which would smooth peaks and dips, are left out.", "A reflectance is a flat surface's at normal incidence, and the colour is that of its mirror reflection in daylight. They and ε are means over polarisations. The film is free-standing and has that mean ε, and the sunlight is AM1.5G. The sphere is far smaller than the wavelength, and a value for a range is a mean over photon energy. The dip is the lowest clear local minimum from 390 to 750 nm, and its place is only rough.", "r²SCAN misplaces the f levels of La, so the transitions from or to them are unreliable.", "The lowest plasmon is taken as the first energy at which ε₁ rises through zero with an ε₂ under 2, or under 5 if that zero is sharp. The strongest peak of energy loss can lie far higher. Over 8 eV ε₁ often grazes zero, so the plasmon can be many eV wide, and another zero could have counted. Its energy hasn't been tested against measurement."], "structure": {"cell": {"a": 4.05, "b": 8.125, "c": 15.047}, "sites": [["La", "2a", 0, 0, 0], ["La", "4j", 0.5, 0, 0.385], ["Mg", "8l", 0, 0.3099, 0.323], ["Pt", "4h", 0, 0.2157, 0.5], ["Pt", "4i", 0, 0, 0.2341]], "relaxed_in": "r²SCAN", "starting_structure": "a calculated one from the Alexandria database"}, "values": {"unscreened_plasma_energy_of_free_electrons_eV": 3.13, "least_unscreened_plasma_energy_over_polarisations_eV": 2.66, "polarisation_of_plasmon_and_onset": "along a", "lowest_plasmon_eV": 11.29, "interband_onset_eV": null, "reflectance_percent": {"450 nm": 45, "550 nm": 51, "633 nm": 60, "650 nm": 61}, "permittivity_at_633_nm": {"ε1": -6.6, "ε2": 14}, "dip_in_reflectance": {"wavelength_nm": 420, "reflectance_percent": 41}, "interband_ε2": {"0.5 eV": 83, "0.75 eV": 60, "1 eV": 38, "1.25 eV": 31, "1.5 eV": 24, "2 eV": 14, "3 eV": 11, "5 eV": 6.0}, "plasmonic_quality_−ε1/ε2_at_633_nm": 0.46, "colour_CIELAB": {"L*": 78, "a*": 4, "b*": 8, "C*": 9}, "sunlight_absorbed_by_an_opaque_piece_percent": 39, "daylight_through_a_10_nm_film_percent": 35, "width_of_hyperbolic_range_eV": 0.0, "absorption_of_a_small_sphere_in_water_um2_per_um3": {"400 to 700 nm": 21, "700 to 1350 nm": 5.2}, "mean_interband_ε2_from_800_to_2500_nm": 44}, "ground_state": {"method": "r²SCAN", "program": "dft", "energy_above_hull_meV_per_atom": 5, "magnetic_order": "none"}, "notes_on_the_results": {"notes": ["The free electrons' plasma energy is 3.13 eV (3.6 along a, 3.0 along b and 2.7 along c). The plasmon is given for light polarised along a, where the crystal conducts best. That polarisation's ε₁ first rises through zero at 2.87 eV, but with an ε₂ of 12 that is too damped to count as a plasmon. The lowest zero that is sharp, or has little loss, is the plasmon at 11.29 eV.", "For light polarised along a, the ε₂ of the transitions between bands is already over 1 at 0.3 eV, the lowest energy that is looked at, so no onset is given. A clear window, in which it stays under 1 just above the plasmon, is looked for only where the plasmon lies under 5 eV.", "At 633 nm, depending on the polarisation, it reflects 58% along a, 56% along b and 65% along c, a contrast of 9 points.", "The absorption of a small sphere of it in water has no strong, clear peak between 0.5 and 5 eV, but rises to 81 μm² per μm³ by 5 eV. The sphere's plasmon needs ε₁ near −3.5 and a small ε₂.", "From 2.30 eV to 2.70 eV, ε₁ is negative for one polarisation and positive for another, and that is the widest of several such stretches. But to count as hyperbolic it has to be larger in size than ε₂ in both, and no such range is 0.05 eV wide. Within that stretch it comes nearest at 2.44 eV, where ε is −2.5 + 12i along a, 1.5 + 12i along b and −3.3 + 9.3i along c."]}, "run_times": {"this_property": ["r²SCAN single point with independent-particle optics (11 atoms, 288 k-points, 144-point k-mesh for the optics, 201 bands, k·p interpolation between the k-points): 2.9 min on 4 vCPUs (AMD EPYC)."]}}